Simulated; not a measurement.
{"property": "capture of carriers at a defect's level", "host": "wurtzite ZnO", "formula": "ZnO", "space_group": "P6_3mc", "defect": "Ag on a site of Zn next to Na on a site of Zn", "symbol": "Ag_Zn–Na_Zn", "level": "(-1/-2)", "series": ["Capture at the levels of Ag_Zn–Na_Zn in wurtzite ZnO", "Capture at the (-1/-2) level of Ag_Zn in wurtzite ZnO, alone and with a neighbouring defect", "Capture at the (-1/-2) level of Na_Zn in wurtzite ZnO, alone and with a neighbouring defect"], "method": "Every value is calculated by DFT, and not measured, in our plane-wave PAW DFT code. Each is under its method's name: the screened hybrid HSE06; DD-r²SCAN, which is r²SCAN with a share of 1/ε∞ = 0.229 of unscreened exact exchange; the middle-range hybrid HISS; or plain r²SCAN, whose gap is too narrow. The cell has 140 sites, on r²SCAN's lattice, with one mean-value k-point and smooth cutoffs centred on 510 eV (HSE06 and HISS) and 540 eV (DD-r²SCAN and r²SCAN). Each charge's start came from a search of many sites, shapes and spins in r²SCAN and HSE06, on an earlier build. HSE06 relaxed those starts. To find two states that a downhill path joins, one charge's structure is then given the other charge and relaxed. Each method relaxed both states at those spins, and followed each along the line through the minima, with closed shells kept unpolarised. Lower electronic states were searched for at both minima's structures, and not at the other points. The points take a looser SCF tolerance than the default, which moved a test's energy by under 0.2 meV. Where the carrier leaves its orbital on the defect, the difference of the two curves is extended as a straight line. Levels have Kumagai and Oba's correction (Phys. Rev. B 89, 195205), and count from that method's own band edges. The ions beyond the cell are added, as a second vibration that a point charge displaces, to the relaxation energies, Huang–Rhys factors, light, barriers and cross-sections. Cross-sections follow Alkauskas, Yan and Van de Walle (Phys. Rev. B 90, 075202), on each method's anharmonic curves. All take HSE06's electron–phonon coupling with the bands within 26 meV of the edge, uncorrected for the cell's charge, and a point charge's Sommerfeld factor at HSE06's harmonic mean mass. That analysis is by our own code. There is no spin–orbit coupling, dispersion term, vibrational entropy or narrowing of the gap by vibrations.", "lab_check": {"result": "This kind missed most of the marks that were set before it was compared with measurements. Only its levels passed. The figures are HSE06's, mostly for Si, Ge and GaN, and no gate oxide or silicon nitride was checked.", "levels": "Passed in HSE06 and DD-r²SCAN, and missed in the other two. 55 of 57 were found, and missed by 0.13 eV on average (10% of the gap), and by up to 0.67. DD-r²SCAN's missed by 0.13, HISS's by 0.18 and r²SCAN's by 0.28. Differences within a host missed by 0.14 eV, which is 90% of their mean size, though those over 0.2 eV had the right sign in 93% of pairs. The only three in oxides (Ga₂O₃ and ZnO) were all about 0.4 eV too shallow (34 to 71% of their depth). HSE06's gaps of GaN and AlN are 8% too narrow, and the other hybrids' 5 to 16% too wide. Oxides' gaps may be further off.", "relaxation_energies": "Missed. 20 were too large by 0.17 eV on average (53% of the measured mean), as an offset and not a factor, and the other hybrids' were larger still. In GaN about 0.07 eV of that comes from how the measured ones are defined. Changes within a host were good to 28%, and those over 0.1 eV had the right sign in 96% of pairs. Ten phonon energies were 37% too low, largely as they leave out the ions beyond the cell.", "light": "Missed. All 16 energies were too low, by 0.45 eV on average (17%; DD-r²SCAN's missed by 12% and HISS's by 11%) and by up to 1.3 in ZnO, though changes over 0.2 eV within a host all had the right sign. Ten widths in GaN were within 11% on average, but their order was unreliable.", "cross_sections": "Missed badly. 30 of 44 got a value. The 16 that release under three times their relaxation energy were off by a median factor of 10, and by up to 10⁵. The other 14 were off by a median factor of about 6,000, and by up to 10¹⁰ or more, nearly all too low, as were all 7 at attractive centres.", "barriers": "Missed. The cross-sections' own had a value for only 11, which missed by 0.02 eV on average, or as much as their size. Of the 16 classical barriers on the curves, 8 were under 0.1 eV, and the rest were 0.12 to 2.3 eV. So a high barrier or a small cross-section here doesn't show that the real capture is slow."}, "known_error": "A random sample, of 69 levels of 25 defects, was repeated in HSE06 in a cell about twice as large, at one k-point. In gaps over 2 eV the levels moved by 0.3% of the gap on average, the relaxation energies by 1.5% of their mean and the barriers by 5% of theirs. In narrower gaps those were 1.3%, 7% and 27%, the last mostly in a few cases. Cross-sections typically moved under twofold, but at worst by over 10⁵ (in Ge). By the later, fuller set of those repeats, about one in nine distances between the minima, and one in seven Huang–Rhys factors, moved by 10% or more. Searching 26 crossings in all coordinates changed their barriers by about 20% of their mean, and lowered 5 by over 0.1 eV. In a small cell, VASP's HSE06 repeated 172 sums of the two relaxation energies to 0.3% of their mean in the wider gaps, and to 0.5% in the narrower. In one more it ended in another electronic state, and was 55% higher. A barrier that rests on an extended curve is rough. Searching 61 defects again, with three times the random moves, found a lower state at 7 of their 183 stable charges (4%).", "definitions": "Q is the mass-weighted distance along the straight line from the higher charge's minimum (x = 0) to the lower's (x = 1). A charge's relaxation energy is its energy at the other's structure above its own minimum. Its phonon energy is from the cell's curvature along Q about that minimum, and its Huang–Rhys factor counts the phonons in its relaxation. A barrier on the curves is the least classical energy at which the two states meet, with the carrier at its band's edge. Tunnelling or a crossing off the line can make a real activation energy far lower, and a repulsive centre's field adds to it. Marcus's is (released − λ)²/4λ, for the mean relaxation energy λ, where the two are within twofold. A capture is inverted if it releases more than the final charge's relaxation energy. Light's energies are vertical ones, between the level and that band's edge. They're given where they lie in the gap and both charges keep the carrier on the defect, and don't show that it glows. A width is at half height, for a Gaussian. It takes one vibration along the line for all those in the cell, and so is narrower than they would give wherever soft and stiff ones both take part. A cross-section is for direct capture by many phonons alone, into one final structure, and is the coefficient over √(3kT/m), with the density-of-states mass. It leaves out capture through excited or hydrogen-like states, other vibrations, Auger capture and light, so a real one can be far larger. The carrier is taken to be in its band, though many oxides trap holes by themselves. A host's atom between the sites, with an empty site beside it, has sometimes just swung aside by about 1 Å, with its bonds whole. A small v is a vacancy.", "notes_with_values_in_HSE06_unless_they_name_another_method": ["Some of these results are doubtful; see the notes after them."], "band_gap_eV": {"HSE06": 2.54, "DD-r²SCAN": 3.35, "HISS": 3.46, "r²SCAN": 1.26}, "level_above_valence_band_eV": {"HSE06": 1.84, "DD-r²SCAN": 2.22, "HISS": 2.24, "r²SCAN": 1.13}, "distance_between_the_minima_u½Å": {"HSE06": 3.36, "DD-r²SCAN": 3.43, "HISS": 2.97, "r²SCAN": 3.69}, "longest_move_of_an_atom_Å": {"HSE06": 0.35, "DD-r²SCAN": 0.38, "HISS": 0.35, "r²SCAN": 0.35}, "part_of_each_relaxation_energy_from_ions_beyond_the_cell_eV": 0.21, "states": [{"charge": -1, "net_spin_μB": 1, "structure_in_HSE06": "One Ag lies on a 4-fold site of Zn, with 4 O at 2.02 to 2.26 Å. One Na lies on a 4-fold site of Zn, with 4 O at 2.17 to 2.25 Å. Those two atoms are 2.97 Å apart.", "relaxation_energy_eV": {"HSE06": 0.83, "DD-r²SCAN": 0.85, "HISS": 0.9, "r²SCAN": 0.6}, "phonon_energy_meV": {"HSE06": 23, "DD-r²SCAN": 23, "HISS": 28, "r²SCAN": 18}, "Huang_Rhys_factor": {"HSE06": 30.0, "DD-r²SCAN": 30.0, "HISS": 27.0, "r²SCAN": 24.0}}, {"charge": -2, "net_spin_μB": 0, "structure_in_HSE06": "One Ag lies on a 4-fold site of Zn, with 4 O at 2.22 to 2.34 Å. One Na lies on a 4-fold site of Zn, with 4 O at 2.13 to 2.21 Å. Those two atoms are 3.06 Å apart.", "relaxation_energy_eV": {"HSE06": 0.83, "DD-r²SCAN": 0.87, "HISS": 0.95, "r²SCAN": 0.63}, "phonon_energy_meV": {"HSE06": 21, "DD-r²SCAN": 20, "HISS": 24, "r²SCAN": 16}, "Huang_Rhys_factor": {"HSE06": 33.0, "DD-r²SCAN": 36.0, "HISS": 33.0, "r²SCAN": 29.0}}], "electron_capture": {"reaction": "Ag_Zn–Na_Zn(-1) + e⁻ → Ag_Zn–Na_Zn(-2)", "centre": "repulsive", "energy_released_eV": {"HSE06": 0.7, "DD-r²SCAN": 1.13, "HISS": 1.22, "r²SCAN": 0.13}, "barrier_on_the_curves_eV": {"HSE06": 0.01, "DD-r²SCAN": 0.02, "HISS": 0.02}, "Marcus's_barrier_eV": {"HSE06": 0.01, "DD-r²SCAN": 0.02, "HISS": 0.02, "r²SCAN": 0.09}, "emitted_light_eV": {"DD-r²SCAN": 0.26, "HISS": 0.27}, "absorbed_light_that_frees_the_carrier_eV": {"HSE06": 1.53, "DD-r²SCAN": 1.97, "HISS": 2.12, "r²SCAN": 0.73}, "direct_multiphonon_cross_section_at_300_K_cm²": {"HSE06": 1.7e-16, "r²SCAN": 3.3e-18}, "in_HSE06": {"coupling_eV_per_u½Å": 0.03, "coupling_taken_at": "Ag_Zn–Na_Zn(-2)", "Sommerfeld_factor_at_300_K": 0.017, "coefficient_at_300_K_cm³_per_s": 4e-09, "cross_section_cm²": {"150 K": 6.3e-17, "450 K": 2.5e-16}, "its_activation_energy_near_300_K_eV": 0.03}}, "hole_capture": {"reaction": "Ag_Zn–Na_Zn(-2) + h⁺ → Ag_Zn–Na_Zn(-1)", "centre": "attractive", "energy_released_eV": {"HSE06": 1.84, "DD-r²SCAN": 2.22, "HISS": 2.24, "r²SCAN": 1.13}, "barrier_rests_on_an_extended_curve_in": "HSE06, DD-r²SCAN and r²SCAN", "Marcus's_barrier_eV": {"HSE06": 0.31, "DD-r²SCAN": 0.54, "HISS": 0.47, "r²SCAN": 0.11}, "emitted_light_eV": {"HSE06": 1.01, "DD-r²SCAN": 1.38, "HISS": 1.34, "r²SCAN": 0.53}, "its_width_at_0_K_eV": {"HSE06": 0.37, "DD-r²SCAN": 0.38, "HISS": 0.4, "r²SCAN": 0.31}, "absorbed_light_that_frees_the_carrier_eV": {"DD-r²SCAN": 3.09, "HISS": 3.19}, "doubts_on_the_cross_section": "With the coupling at Ag_Zn–Na_Zn(-2) instead, HSE06 gives 1.9e-17 cm². An attractive centre often captures much faster through its hydrogen-like states.", "direct_multiphonon_cross_section_at_300_K_cm²": {"HSE06": 1.6e-18, "r²SCAN": 2.7e-16}, "in_HSE06": {"coupling_eV_per_u½Å": 0.0029, "coupling_taken_at": "Ag_Zn–Na_Zn(-1)", "Sommerfeld_factor_at_300_K": 30.0, "coefficient_at_300_K_cm³_per_s": 1.4e-11, "cross_section_cm²": {"150 K": 2.3e-19, "450 K": 7.7e-18}, "its_activation_energy_near_300_K_eV": 0.1}}, "agreement_between_methods": {"the_level_lies": {"in the gap's upper half": "HSE06, DD-r²SCAN, HISS and r²SCAN"}, "the_lower_barrier_on_the_curves_is": {"the electron's": "HSE06, DD-r²SCAN, HISS and r²SCAN"}, "the_electron's_capture_is": {"not inverted": "HSE06 and r²SCAN", "inverted": "DD-r²SCAN and HISS"}, "the_hole's_capture_is": {"inverted": "HSE06, DD-r²SCAN, HISS and r²SCAN"}, "range_of_λ_among_the_hybrids_as_percent_of_its_mean": 11}, "atoms_in_HSE06": {"orbital_that_takes_the_carrier": "By Löwdin's projections at x = 0.5 and one k-point, which can make like atoms differ, it has 38% on Ag1 (mostly d), 30% on O1 (mostly p), 8% on O6 (mostly p) and 8% on O7 (mostly p), and 1% on the half of the atoms that is furthest from the defect.", "bonds_and_near_distances_that_change_most_Å_from_-1_to_-2": ["O1–Ag1 2.024 → 2.216", "O2–Ag1 2.124 → 2.280", "O1–Na1 2.249 → 2.132", "O6–Ag1 2.255 → 2.342", "O7–Ag1 2.258 → 2.339", "Zn1–O8 2.000 → 2.080"], "columns": "atom | place at x = 0, in Å from the defect's middle | move to x = 1, in Å | moments at x = 0 and 1, in μB | Bader charges likewise", "nearest_atoms": ["Ag1 | 0.00 -0.81 -1.25 | -0.01 -0.14 0.05 | 0.43 0.00 | 0.89 0.54", "Na1 | 0.00 0.81 1.25 | 0.00 0.11 -0.02 | 0.00 0.00 | 0.85 0.85", "O1 | 0.00 -1.37 0.70 | 0.00 0.17 0.31 | 0.27 0.00 | -1.14 -1.30", "O2 | 0.00 1.09 -2.20 | 0.00 0.04 0.07 | 0.06 0.00 | -1.25 -1.28", "O3 | 0.00 0.81 3.42 | 0.00 0.04 0.02 | 0.00 0.00 | -1.34 -1.34", "O4 | 1.76 1.85 0.49 | 0.05 0.05 0.03 | 0.00 0.00 | -1.33 -1.33", "O5 | -1.76 1.84 0.49 | -0.05 0.05 0.03 | 0.00 0.00 | -1.33 -1.33", "O6 | 1.73 -2.01 -2.05 | 0.08 -0.08 -0.08 | 0.08 0.00 | -1.25 -1.29", "O7 | -1.74 -2.01 -2.05 | -0.08 -0.08 -0.08 | 0.08 0.00 | -1.25 -1.29", "Zn1 | 0.00 -1.06 3.82 | 0.00 0.01 -0.15 | 0.00 0.00 | 1.30 1.32", "O8 | 0.00 -1.07 5.82 | 0.00 0.00 -0.07 | 0.00 0.00 | -1.31 -1.31"]}, "curves_in_HSE06": {"columns": "x | Q in u½Å | the cell's energy in eV above its own minimum, of Ag_Zn–Na_Zn(-1) | of Ag_Zn–Na_Zn(-2). Brackets mark a point that the curve leaves out, as one charge's electrons are changing their state there or before it, and a dash one that wasn't obtained.", "points": ["-1.78 | -5.98 | 2.611 | (4.609)", "-1.32 | -4.43 | 1.404 | (3.266)", "-0.88 | -2.94 | 0.609 | 2.183", "-0.45 | -1.50 | 0.154 | 1.307", "0.00 | 0.00 | 0.000 | 0.619", "0.25 | 0.84 | 0.045 | 0.345", "0.50 | 1.68 | 0.173 | 0.151", "0.75 | 2.52 | 0.371 | 0.037", "1.00 | 3.36 | 0.624 | 0.000", "1.48 | 4.98 | (1.194) | 0.132", "2.03 | 6.83 | – | 0.602", "2.56 | 8.61 | – | 1.465", "3.00 | 10.09 | – | 2.743"]}, "host_crystal": {"primitive_cell_Å": ["3.2354 0.0000 0.0000", "-1.6177 2.8020 0.0000", "0.0000 0.0000 5.2115"], "supercell_matrix": [[2, 4, -1], [1, -3, -1], [-4, -3, -1]], "nearest_image_Å": 12.4, "means_over_directions_in_r²SCAN": {"optical_permittivity": 4.36, "static_permittivity": 9.08, "mean_longitudinal_optical_phonon_meV": 70}, "masses_of_one_band_and_valley_in_HSE06": {"electron": {"density_of_states": 0.25, "harmonic_mean": 0.25}, "hole": {"density_of_states": 1.7, "harmonic_mean": 0.7}}}, "notes_on_the_results": {"notes_with_values_in_HSE06_unless_they_name_another_method": ["In the search for starts this pair at -2 lay above its separated parts at every Fermi level, so there it isn't bound, and would last only while they can't move.", "In DD-r²SCAN and HISS an atom ended over 0.25 Å from its start, so the values are for another structure than HSE06's."]}, "run_times": ["HSE06 relaxation and search for lower electronic states in our DFT code, 3 runs (140 atoms): 24 to 43 s each on one H100.", "HSE06 in our DFT code: both charges' relaxations, the points of both curves, and the searches for lower electronic states (140 atoms): 164 s on one H100.", "HSE06 relaxation of the perfect supercell, and band edges in the primitive cell, in our DFT code (140 atoms): 13 s on one H200.", "HSE06 electron–phonon couplings with the band edges in our DFT code (140 atoms): 103 s on one H100.", "DD-r²SCAN in our DFT code: both charges' relaxations, the points of both curves, and the searches for lower electronic states (140 atoms): 228 s on one H100.", "DD-r²SCAN relaxation of the perfect supercell, and band edges in the primitive cell, in our DFT code (140 atoms): 17 s on one H200.", "HISS in our DFT code: both charges' relaxations, the points of both curves, and the searches for lower electronic states (140 atoms): 233 s on one H100.", "HISS relaxation of the perfect supercell, and band edges in the primitive cell, in our DFT code (140 atoms): 26 s on one H200.", "r²SCAN in our DFT code: both charges' relaxations, the points of both curves, and the searches for lower electronic states (140 atoms): 742 s on 32 vCPUs (AMD EPYC 9755).", "r²SCAN relaxation of the perfect supercell, and band edges in the primitive cell, in our DFT code (140 atoms): 12 s on 32 vCPUs (AMD EPYC)."]}